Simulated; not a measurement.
{"formula": "RuP4", "space_group": "P-1", "property": "point defect", "of": {"defect": "Ru vacancy", "site": ["Ru", "2i", 0.0587, 0.6265, 0.3291]}, "method": {"name": "HSE06 supercell at one k-point, with the atoms held where r²SCAN left them after a search in PBEsol, and corrected for its size", "program": "VASP 6.6.1, with our DFT code for the band gap and the permittivities, and pydefect 0.10.1 for the correction"}, "notes": ["VASP then ran HSE06 on six of the defect's structures and on the perfect cell, with the atoms held. Those are the states that were stable in r²SCAN or might become so, and the hybrid hasn't tested any other charge. The valence-band top is the perfect cell's highest level, moved by r²SCAN's step from its k-point to the true top, and the gap of 1.9 eV is HSE06's by our DFT code.", "This method has missed carriers that trap themselves on low-spin Co in its oxides, so it may miss one on Ru here, and a level near a band edge may in truth be deeper.", "The remaining notes are on the crystal's structure and ground state.", "The gap in r²SCAN is typically 20 to 30% too narrow, by our tests."], "caution": "Some of these results are doubtful; see the notes after them.", "values": {"host_band_gap_eV": 1.93, "stable_charges": [-1, -2], "further_charges_may_be_stable": true, "transition_levels": [{"charges": "-1/-2", "above_valence_band_eV": 1.11, "below_conduction_band_eV": 0.81}]}, "structure": {"cell": {"a": 4.732, "b": 7.17, "c": 7.548, "alpha": 111.1, "beta": 90.37, "gamma": 100.52}, "sites": [["Ru", "1a", 0, 0, 0], ["Ru", "2i", 0.0587, 0.6265, 0.3291], ["P", "2i", 0.1787, 0.1616, 0.7849], ["P", "2i", 0.2059, 0.7042, 0.8759], ["P", "2i", 0.273, 0.4272, 0.4508], ["P", "2i", 0.3409, 0.914, 0.5625], ["P", "2i", 0.3912, 0.1691, 0.2316], ["P", "2i", 0.4016, 0.6317, 0.0993]], "relaxed_in": "r²SCAN", "starting_structure": "a measured one from the Crystallography Open Database"}, "ground_state": {"method": "r²SCAN", "program": "our DFT code", "energy_above_hull_meV_per_atom": 0, "magnetic_order": "none"}, "notes_on_the_results": {"notes": ["Charges from +4 to −2 were calculated, in a supercell of 75 atoms whose images lie 10.2 Å apart. There, at one mean-value k-point, away from Γ, VASP relaxed 21 defect structures with PBEsol, and then, with r²SCAN, the best at each charge that the defect held. A relaxation stops, often at its first step in the second functional, once it is predicted to gain under 4 meV more in the first or 8 meV in the second, and that gain is counted. One that runs out of steps may have up to 50 meV left. The size correction (after Kumagai and Oba) uses a static permittivity of 17.8 to 19.6 by axis. Of two sites it is on the one that is lowest at a charge of 0, by 0.40 eV in PBEsol. Its other charges were started only there, and on another site its levels may differ.", "A charge of +1 or +2 isn't counted, since its last carriers are probably the band's own, which only so small a cell holds near the defect.", "As the Fermi level rises through the gap, the defect's charge seems to go from +2 to +1, then −1, then −2. (+2/+1) isn't settled, and came out 0.36 eV above the valence-band top and 1.56 eV below the conduction-band bottom. (+1/−1) isn't settled, and came out 0.48 eV above the valence-band top and 1.44 eV below the conduction-band bottom. It takes more than one electron at once, but there the charge 0 lies 0.07 eV higher, so near that a negative U isn't shown. (−1/−2) lies 1.11 eV above the valence-band top and 0.81 eV below the conduction-band bottom.", "Counting from the valence-band top, the study from r²SCAN's energies, in the same gap, has (+2/−1) at 0.61 eV; (−1/−2) at 1.26 eV. Not all of that study's levels are settled.", "At a charge of −1, with one unpaired electron and 61% of the atoms' spin on three P and one Ru, its 6 nearest P (at first 2.32 to 2.42 Å away) move by under 0.05 Å on average. At a charge of +1, with one unpaired electron and 50% of the atoms' spin on two P and one Ru, its 6 nearest P (at first 2.32 to 2.42 Å away) move about 0.05 Å outwards. At a charge of −2, its 6 nearest P (at first 2.32 to 2.42 Å away) move by under 0.05 Å on average. At a charge of +2, its 6 nearest P (at first 2.32 to 2.42 Å away) move about 0.05 Å outwards.", "At a charge of +1 a carrier has a wide orbital, which in so small a cell gains up to 0.11 eV too much by exchange with itself, so it may be bound that much less.", "The study in r²SCAN has these doubts, which the hybrid hasn't tested. Two or more of the vacancy's holes can bond the anions around it in many ways, and the search began from few of those. In our tests on cations' vacancies a wider one lowered some states by over 1 eV, and changed the stable charges of 25 of 38, mostly by adding a positive one low in the gap. So at the charges that hold that many holes the energy may be too high, and a stable charge or a level may be missing or wrong."], "on_the_method": {"known_error": "This sort of defect wasn't checked systematically, but donors' levels deeper than 0.1 eV were 0.3 eV from measured ones on average, and anion vacancies' 0.5 eV."}}, "run_times": {"this_property": ["Our DFT code, r²SCAN single point (15 atoms, 45 k-points): 9 s on 4 vCPUs (AMD EPYC).", "Our DFT code, HSE06 single point with band energies (15 atoms, 72 k-points, bands at 8 k-points): 4.9 min on 16 vCPUs (AMD EPYC).", "Our DFT code, r²SCAN single point with band energies (15 atoms, 96 k-points, bands at 4 k-points): 10 s on 16 vCPUs (Intel Xeon).", "Our DFT code, r²SCAN DFPT Γ-point phonons, permittivity and Born charges with their ground state (15 atoms, 72 k-points, 240-point k-mesh for the density and further k-points of its own for the field's response): 2.2 min on 16 vCPUs (AMD EPYC).", "pydefect, finite-size charge corrections, 27 runs: 2 to 3 s each on 4 vCPUs, summing to 61 s.", "Its runs, timed or not, include those on the perfect crystal, and the semilocal search for the defect's structures."]}}